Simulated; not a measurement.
{"material": "amorphous SiO₂/largely crystalline HfO₂ with an oxide layer of 50% Cs and 50% Nb", "family": "dipole layers between amorphous silica and largely crystalline hafnia", "design": {"dopant": "Cs", "codopant": "Nb", "share": 50}, "added_cations_1e14_per_cm2": {"Cs": 3.63, "Nb": 3.63}, "method": "Learned potentials made this structure. NEP89 quenched the two films, and PET-MAD relaxed them, and then, with every mass set to 25 u, melted the middle of the stack at 5000 K, held it at 3200 K for 4.5 ps, cooled it to 1400 K in 9 ps and then to 100 K, and relaxed it. r²SCAN at 500 eV (PAW, Γ point, dipole correction) then relaxed it for up to 12 steps, towards 0.12 eV/Å. Atoms tagged 0 stayed where the potentials put them, and those tagged 2 moved as one body. The undoped stacks' and crystalline oxides' values were calculated beforehand in the DFT code, with the same PAW files. A threshold shift is the vacuum step of a blank, which is the same stack with a layer of HfO₂, less this stack's.", "check_against_measurements": "This method missed its check: for six elements, differences between mean shifts were 0.32 V off, where 0.25 was allowed and predicting no change gives 0.44. That supports a large change's direction, and not its size. The other quantities are unchecked. No measured shift was compared for Cs. No measured shift was compared for Nb.", "limits": "There is no silicon channel, gate metal or fixed charge, and the layer was put at the interface by hand. The potentials have no explicit long-range electrostatics. PET-MAD's energies favour large dipoles more than r²SCAN's do, so it probably exaggerates differences between layers. The slab's free faces can set its gap. The melt's height is fixed by an assumed volume for each oxide, which the added thickness mostly repeats.", "note": "This is one small glass. Its step scatters from glass to glass by 0.6 to 1.2 V, depending on the layer, so only the mean of many is a prediction. A state's shares are as the DFT code divides it among the atoms, and another division would give other shares.", "zero_of_the_shifts": "The blank only adds HfO₂ to HfO₂, which should shift nothing, yet its vacuum step lies 0.26 ± 0.05 V from that of the stack with no layer, for an unknown cause. So the zero of these shifts is unsure by about that much, and those from the blank were mostly more negative than the measured ones.", "threshold_shift_of_all_cells_V": {"mean": -1.12, "standard_error": 0.103, "cells": 126, "mean_from_the_stack_with_no_layer": -0.86}, "r2SCAN": {"vacuum_step_hafnia_less_silica_eV": 0.006, "slab_gap_eV": 3.568, "highest_filled_state_shares": {"O": 0.95, "Si": 0.0, "Hf": 0.04, "Nb": 0.0, "Cs": 0.0}, "lowest_empty_state_shares": {"O": 0.29, "Si": 0.0, "Hf": 0.03, "Nb": 0.67, "Cs": 0.0}, "threshold_shift_V": -1.831, "largest_force_left_eV_per_angstrom": 0.077, "dopants": {"Cs": {"effective_coordination_number": 4.66, "oxygen_bond_angstrom": 3.086, "share_of_its_oxygens_on_Si": 0.38, "share_of_its_oxygens_on_Hf": 0.48}, "Nb": {"effective_coordination_number": 4.39, "oxygen_bond_angstrom": 1.92, "share_of_its_oxygens_on_Si": 0.06, "share_of_its_oxygens_on_Hf": 0.65}}, "Si_O_Si_bridges": 48, "oxygens_on_one_Si": 1, "O_O_bonds": 0}, "structure_from_the_learned_potentials": {"cell_angstrom": [10.5, 10.5, 30.0], "elements": "O Si O O O O O O Si Si O O O Si O O O Si O O Si O O O Si Si O Si Si Si Si O O O O O O Si Si O Si O Si O O O O O Si Si O O O Si O O O Si O O Si O Si O O Si Si O O O O O Hf O O O Hf O O O O O O O O O Hf O Hf O O O O O O O Hf O O O O O Hf O Hf O O O Hf O Hf Hf Hf O O O Hf O Hf Hf O O O Hf Hf O Hf O Hf O O Hf O O O Hf O Hf Hf Hf O Hf O O Nb O O O O O Nb O Cs Cs O Nb O Cs Nb O O Cs O O", "tags": "11000011000111110101000110110001100010001001010111000100100101010110100021211122221122221212212211122111121222221212111121122122212211111212211111111111111111111111", "positions_angstrom": [[10.151, 3.908, 12.078], [0.762, 1.156, 9.223], [7.84, 9.416, 5.638], [8.157, 5.403, 7.427], [1.144, 0.239, 5.884], [3.814, 4.537, 5.625], [5.98, 9.064, 10.528], [6.481, 0.952, 9.766], [5.002, 1.686, 6.16], [2.759, 5.348, 6.587], [5.724, 2.92, 5.414], [3.199, 1.932, 10.556], [4.068, 10.209, 9.52], [3.044, 0.341, 10.609], [7.784, 7.175, 10.209], [4.775, 4.513, 12.163], [7.448, 3.324, 8.935], [9.116, 4.954, 11.369], [1.737, 1.59, 8.006], [3.097, 10.437, 12.208], [8.158, 5.497, 5.799], [0.932, 2.723, 5.686], [3.029, 6.828, 6.006], [9.364, 4.916, 9.778], [9.064, 7.702, 11.096], [9.995, 9.21, 8.69], [10.014, 8.601, 10.192], [1.006, 3.066, 11.569], [6.322, 9.556, 6.204], [4.019, 7.942, 6.622], [8.679, 4.283, 8.477], [5.455, 5.739, 9.91], [2.35, 3.995, 11.47], [1.177, 5.092, 6.486], [6.14, 9.698, 7.821], [0.122, 8.522, 5.641], [2.616, 0.815, 14.742], [4.744, 5.787, 8.484], [5.435, 4.437, 5.868], [9.903, 0.354, 8.739], [5.939, 5.328, 11.424], [5.652, 0.36, 5.543], [0.051, 3.935, 6.264], [3.915, 2.336, 12.924], [9.838, 3.474, 7.659], [5.192, 3.177, 10.226], [8.956, 8.503, 7.677], [1.536, 0.044, 10.122], [2.732, 1.234, 13.19], [6.096, 2.416, 9.115], [4.578, 7.365, 8.058], [5.369, 8.294, 5.79], [9.338, 4.465, 5.31], [6.782, 7.94, 11.278], [8.583, 6.984, 5.399], [2.973, 9.179, 6.531], [0.399, 2.399, 10.199], [1.333, 9.26, 6.488], [5.412, 1.902, 7.705], [1.292, 1.904, 12.694], [9.041, 8.372, 6.055], [5.972, 6.838, 12.125], [1.845, 1.586, 6.387], [8.085, 8.579, 12.113], [5.596, 4.886, 7.431], [3.91, 3.198, 11.453], [5.673, 10.098, 9.322], [3.397, 1.702, 5.977], [9.697, 6.423, 11.853], [3.217, 5.222, 8.17], [0.969, 8.95, 8.045], [6.674, 5.241, 5.17], [6.528, 7.743, 24.404], [0.178, 7.575, 15.806], [10.484, 6.005, 24.777], [4.118, 5.978, 21.123], [8.094, 9.507, 19.563], [9.401, 2.519, 21.13], [2.426, 9.501, 24.824], [5.231, 9.492, 24.774], [2.745, 4.246, 23.0], [0.025, 4.256, 22.814], [4.128, 9.433, 21.11], [6.646, 2.519, 20.874], [2.427, 5.995, 24.818], [8.001, 0.746, 23.013], [6.527, 0.744, 24.4], [7.673, 9.497, 24.83], [0.303, 4.171, 20.709], [0.032, 0.748, 22.817], [3.096, 2.25, 17.311], [10.477, 2.508, 24.768], [2.75, 0.746, 23.009], [9.411, 7.85, 19.359], [5.282, 7.738, 22.816], [8.003, 7.751, 23.02], [2.909, 9.553, 19.348], [8.672, 0.593, 15.156], [6.937, 0.676, 19.182], [5.274, 4.242, 22.808], [2.421, 2.5, 24.819], [4.196, 0.746, 19.294], [5.562, 0.725, 20.725], [9.406, 9.556, 21.191], [2.934, 2.454, 19.433], [0.033, 7.762, 22.824], [1.328, 8.159, 18.786], [7.997, 4.252, 23.007], [3.865, 5.995, 23.291], [7.668, 2.497, 24.819], [9.115, 6.001, 23.304], [1.277, 4.249, 24.397], [2.904, 5.919, 19.249], [5.28, 0.739, 22.813], [9.394, 5.926, 21.109], [5.23, 5.988, 24.769], [5.47, 7.704, 20.663], [1.915, 5.926, 17.439], [0.347, 7.835, 20.731], [8.163, 6.026, 19.453], [5.226, 2.496, 24.766], [0.52, 9.996, 16.856], [6.659, 6.009, 20.939], [1.283, 7.751, 24.407], [1.278, 0.75, 24.402], [8.172, 2.2, 17.375], [3.866, 9.496, 23.296], [7.673, 5.994, 24.828], [9.11, 2.501, 23.294], [7.016, 4.311, 19.096], [10.483, 9.509, 24.788], [3.861, 2.496, 23.29], [4.144, 2.554, 21.134], [9.575, 4.102, 19.084], [6.633, 9.428, 20.989], [8.11, 2.473, 19.409], [1.47, 9.525, 20.914], [6.523, 4.245, 24.396], [0.325, 0.764, 20.688], [9.119, 9.501, 23.308], [2.751, 7.748, 23.012], [5.55, 4.282, 20.676], [1.409, 6.059, 20.615], [4.173, 4.3, 19.118], [2.1, 0.844, 16.632], [0.428, 1.89, 16.653], [0.253, 4.359, 15.79], [1.583, 4.047, 19.02], [4.012, 7.682, 19.131], [8.66, 9.397, 17.442], [9.328, 0.815, 16.773], [1.462, 2.476, 20.962], [5.7, 3.554, 16.419], [1.842, 6.024, 13.983], [6.919, 7.72, 19.094], [10.356, 8.256, 17.375], [3.105, 9.888, 17.279], [5.849, 9.209, 16.454], [0.329, 4.867, 17.441], [7.499, 4.728, 11.649], [9.462, 0.741, 19.197], [8.425, 1.129, 12.355], [9.39, 6.153, 17.623], [1.681, 0.792, 19.056]]}, "structure_after_r2SCAN": {"cell_angstrom": [10.5, 10.5, 30.0], "elements": "O Si O O O O O O Si Si O O O Si O O O Si O O Si O O O Si Si O Si Si Si Si O O O O O O Si Si O Si O Si O O O O O Si Si O O O Si O O O Si O O Si O Si O O Si Si O O O O O Hf O O O Hf O O O O O O O O O Hf O Hf O O O O O O O Hf O O O O O Hf O Hf O O O Hf O Hf Hf Hf O O O Hf O Hf Hf O O O Hf Hf O Hf O Hf O O Hf O O O Hf O Hf Hf Hf O Hf O O Nb O O O O O Nb O Cs Cs O Nb O Cs Nb O O Cs O O", "tags": "11000011000111110101000110110001100010001001010111000100100101010110100021211122221122221212212211122111121222221212111121122122212211111212211111111111111111111111", "positions_angstrom": [[10.171, 3.92, 12.046], [0.752, 1.167, 9.217], [7.84, 9.416, 5.638], [8.157, 5.403, 7.427], [1.144, 0.239, 5.884], [3.814, 4.537, 5.625], [5.93, 9.069, 10.513], [6.46, 0.954, 9.765], [5.002, 1.686, 6.16], [2.759, 5.348, 6.587], [5.724, 2.92, 5.414], [3.22, 1.952, 10.446], [4.048, 10.212, 9.406], [3.06, 0.364, 10.512], [7.774, 7.21, 10.188], [4.773, 4.527, 12.125], [7.448, 3.324, 8.935], [9.125, 4.969, 11.369], [1.737, 1.59, 8.006], [3.18, 10.441, 12.082], [8.158, 5.497, 5.799], [0.932, 2.723, 5.686], [3.029, 6.828, 6.006], [9.351, 4.932, 9.771], [9.048, 7.723, 11.099], [9.995, 9.21, 8.69], [10.008, 8.61, 10.191], [1.019, 3.087, 11.529], [6.322, 9.556, 6.204], [4.019, 7.942, 6.622], [8.679, 4.283, 8.477], [5.467, 5.76, 9.899], [2.364, 4.004, 11.39], [1.177, 5.092, 6.486], [6.14, 9.698, 7.821], [0.122, 8.522, 5.641], [2.685, 0.712, 14.574], [4.744, 5.787, 8.484], [5.435, 4.437, 5.868], [9.903, 0.354, 8.739], [5.947, 5.346, 11.416], [5.652, 0.36, 5.543], [0.051, 3.935, 6.264], [3.951, 2.327, 12.818], [9.838, 3.474, 7.659], [5.195, 3.209, 10.184], [8.956, 8.503, 7.677], [1.533, 0.055, 10.096], [2.778, 1.213, 13.075], [6.097, 2.419, 9.108], [4.578, 7.365, 8.058], [5.369, 8.294, 5.79], [9.338, 4.465, 5.31], [6.763, 7.962, 11.256], [8.583, 6.984, 5.399], [2.973, 9.179, 6.531], [0.39, 2.421, 10.165], [1.333, 9.26, 6.488], [5.412, 1.902, 7.705], [1.337, 1.892, 12.597], [9.041, 8.372, 6.055], [5.968, 6.857, 12.115], [1.845, 1.586, 6.387], [8.056, 8.599, 12.098], [5.596, 4.886, 7.431], [3.915, 3.214, 11.386], [5.654, 10.106, 9.306], [3.397, 1.702, 5.977], [9.684, 6.442, 11.838], [3.217, 5.222, 8.17], [0.969, 8.95, 8.045], [6.674, 5.241, 5.17], [6.7, 7.597, 24.048], [0.186, 7.517, 15.408], [10.656, 5.858, 24.421], [4.285, 5.836, 20.753], [8.232, 9.366, 19.222], [9.559, 2.37, 20.768], [2.598, 9.355, 24.468], [5.403, 9.346, 24.417], [2.916, 4.099, 22.644], [0.197, 4.11, 22.458], [4.291, 9.269, 20.753], [6.809, 2.382, 20.517], [2.599, 5.849, 24.462], [8.172, 0.6, 22.657], [6.698, 0.598, 24.044], [7.844, 9.351, 24.474], [0.451, 4.025, 20.359], [0.203, 0.602, 22.461], [3.24, 2.15, 17.03], [10.648, 2.362, 24.412], [2.922, 0.6, 22.653], [9.537, 7.716, 19.019], [5.453, 7.592, 22.459], [8.175, 7.604, 22.663], [3.064, 9.382, 19.013], [8.87, 0.445, 14.83], [7.076, 0.532, 18.837], [5.446, 4.096, 22.452], [2.592, 2.354, 24.463], [4.326, 0.595, 18.98], [5.72, 0.582, 20.379], [9.565, 9.425, 20.83], [3.099, 2.327, 19.129], [0.205, 7.616, 22.468], [1.472, 7.964, 18.428], [8.169, 4.106, 22.651], [4.037, 5.849, 22.935], [7.84, 2.351, 24.463], [9.287, 5.854, 22.947], [1.449, 4.103, 24.041], [3.04, 5.772, 18.898], [5.452, 0.593, 22.456], [9.557, 5.769, 20.739], [5.402, 5.842, 24.413], [5.623, 7.557, 20.309], [2.089, 5.716, 17.034], [0.492, 7.689, 20.373], [8.312, 5.884, 19.114], [5.397, 2.35, 24.41], [0.639, 9.872, 16.581], [6.836, 5.873, 20.593], [1.454, 7.604, 24.051], [1.449, 0.603, 24.046], [8.265, 2.049, 17.023], [4.038, 9.35, 22.94], [7.844, 5.847, 24.472], [9.282, 2.355, 22.938], [7.168, 4.18, 18.736], [10.654, 9.362, 24.432], [4.033, 2.35, 22.933], [4.323, 2.422, 20.79], [9.734, 3.929, 18.712], [6.792, 9.275, 20.643], [8.255, 2.342, 19.062], [1.621, 9.379, 20.55], [6.694, 4.099, 24.04], [0.467, 0.62, 20.337], [9.291, 9.355, 22.952], [2.923, 7.602, 22.656], [5.713, 4.147, 20.325], [1.568, 5.922, 20.276], [4.326, 4.156, 18.777], [2.19, 0.727, 16.472], [0.533, 1.823, 16.47], [0.373, 4.278, 15.372], [1.753, 3.922, 18.709], [4.157, 7.534, 18.771], [8.771, 9.248, 17.094], [9.454, 0.677, 16.48], [1.616, 2.322, 20.623], [5.759, 3.317, 16.064], [2.084, 6.089, 13.858], [7.055, 7.567, 18.728], [10.456, 8.101, 17.028], [3.245, 9.741, 16.969], [5.952, 8.973, 16.121], [0.507, 4.648, 17.062], [7.506, 4.753, 11.646], [9.601, 0.595, 18.833], [8.505, 1.143, 12.226], [9.666, 6.022, 17.321], [1.827, 0.655, 18.696]]}, "run_times": ["melt and quench of 2 cells with the learned potential PET-MAD, 64 runs (164 atoms): 2,175 to 7,073 s each on 4 vCPUs (AMD EPYC, Intel Xeon).", "r²SCAN relaxation, 127 runs (164 atoms): 113 to 1,420 s each on 16 vCPUs (AMD EPYC, Intel Xeon).", "HSE06 single point, 4 runs (164 atoms): 481 to 994 s each on 16 vCPUs (AMD EPYC, Intel Xeon)."]}